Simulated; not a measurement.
{"subject": "Segregation of Ta to the coincidence interface of Cu(111) with bcc Ta(110)", "series": ["Guests at the coincidence interface of Cu(111) with bcc Ta(110), in which the guest changes", "Ta at the interfaces of Cu (fcc), in which the other material or the faces that meet changes"], "method": "Plane-wave PAW r²SCAN, at a cutoff of 450 eV, with no spin–orbit coupling, zero-point energy or entropy. The periodic cell has 138 sites and one guest for every 0.78 nm² of the interface, 8.8 Å from its images. Its size is fixed, and its second interface, whose atoms are held, is 14.7 Å away across the Cu. The learned potential PET-MAD proposed forms at the interface from 43 starts. r²SCAN relaxed 7 of those forms, mostly the likeliest to be lowest. The perfect crystal, in a cell of 108 sites, was searched likewise. The starts had the guest both on sites and in holes, and an atom that it replaces goes to the perfect crystal. A guest beside a vacancy wasn't tried, and a large one may lie lower there. Nor was it tried on the sites of the Ta or inside that, where it may lie lower. Relaxations ran to 0.015 eV/Å, looser than the program's default, on 5 k-points with a Gaussian smearing of 0.25 eV. Each energy is a single point on 31 k-points, at a smearing of 0.15 eV, with a search for lower electronic states, extrapolated to no smearing. In those the program solves a few k-points and interpolates to the rest, which isn't its default, and the search's trials take a coarser mesh. The other cells' meshes are about as dense. The other methods are such single points on r²SCAN's lowest structures, scaled to their own volume of Cu: PBEsol (360 eV, lengths × 0.9964) and RPBE (360 eV, lengths × 1.0269). Neighbours are an element's atoms up to 1.25 times as far as its nearest. A segregation energy is a form's energy less that of the guest's lowest form in the perfect crystal, so a negative one means that the interface binds it. Whether the guest would dissolve or precipitate isn't tested.", "known_errors": "In our tests on 6 cases at interfaces, twice the area moved the lowest segregation energy by 0.04 eV on average (8% of the mean size, and at most 0.11 eV), and the change in the work of separation by 0.07 eV on average (8% of the mean size, and at most 0.18 eV). Harder searches on other potentials found a form over 0.05 eV lower, in the bulk or at the interface, in none of 20 random cases, and on the faces in 4 of 20. None of those tests had a compound wire or SiO2. ", "lab_check": "Too few measurements could be compared to pass or fail our segregation energies at interfaces. Against the only one, a loosely measured enthalpy at Al's interface with Al₂O₃, r²SCAN bound the guest too weakly, by 57% of the measured size.", "clean_interface": {"method": "r²SCAN", "surface_cells_of_wire_and_partner": [14, 10], "angle_between_their_shortest_lattice_vectors_deg": 10.2, "wire_strain_percent": 0, "partner_principal_strains_percent": [3.1, -2.7], "wire_thickness_A": 14.7, "partner_thickness_A": 9.2, "wire_atoms_in_a_full_layer": 14, "wire_atoms_added_at_the_interface": 0, "wires_outer_layers": [{"atoms": 14, "spacing_from_the_partners_first_layer_A": 2.31}], "pairs_across_the_interface": {"Cu-Ta": {"shortest_A": 2.53, "within_3.62_A": {"pairs_per_nm2": 58.1, "mean_A": 2.99}}}, "work_of_separation_J_m2": 3.49, "work_of_parting_one_layer_within_the_wire_J_m2": 3.08, "found_by": "learned potentials' searches over translations and the number of the wire's atoms, with the lowest forms relaxed in r²SCAN. The orientation and termination were chosen, and the interface was kept sharp."}, "in_the_perfect_crystal": [{"form": "in place of Cu", "r²SCAN": {"site_without_the_guest": {"neighbours": "12 Cu at a mean 2.53 Å", "Voronoi_volume_A3": 11.4}, "guest_to_neighbours_A": {"Cu": [2.59, 2.59, 2.59, 2.59, 2.59, 2.59, 2.59, 2.59, 2.59, 2.59, 2.59, 2.59]}, "guest_Voronoi_volume_A3": 12.3, "largest_move_of_the_host_A": 0.06, "guest_Bader_charge_e": 1.18}}], "at_the_interface": [{"form": "in place of Cu, 1.0 Å from the plane", "such_places_per_nm2": 1.29, "r²SCAN": {"site_without_the_guest": {"neighbours": "9 Cu at a mean 2.60 Å and 4 Ta at a mean 2.97 Å", "Voronoi_volume_A3": 13.2}, "guest_to_neighbours_A": {"Cu": [2.57, 2.58, 2.6, 2.61, 2.62, 2.67, 2.72, 2.74, 2.76], "Ta": [2.67, 3.03, 3.13, 3.21]}, "guest_Voronoi_volume_A3": 14.0, "largest_move_of_the_host_A": 0.12, "guest_Bader_charge_e": 0.8, "segregation_energy_eV": -0.75}}, {"form": "in place of Cu, 1.0 Å from the plane (the roomiest site)", "such_places_per_nm2": 1.29, "r²SCAN": {"site_without_the_guest": {"neighbours": "9 Cu at a mean 2.60 Å and 4 Ta at a mean 2.98 Å", "Voronoi_volume_A3": 13.2}, "guest_to_neighbours_A": {"Cu": [2.58, 2.58, 2.59, 2.62, 2.65, 2.68, 2.69, 2.71, 2.75], "Ta": [2.69, 3.0, 3.08, 3.25]}, "guest_Voronoi_volume_A3": 14.0, "largest_move_of_the_host_A": 0.15, "guest_Bader_charge_e": 0.78, "segregation_energy_eV": -0.72}}, {"form": "in place of Cu, 1.0 Å from the plane", "such_places_per_nm2": 1.29, "r²SCAN": {"site_without_the_guest": {"neighbours": "9 Cu at a mean 2.58 Å and 3 Ta at a mean 2.84 Å", "Voronoi_volume_A3": 12.9}, "guest_to_neighbours_A": {"Cu": [2.56, 2.57, 2.58, 2.6, 2.61, 2.65, 2.74, 2.76, 2.77], "Ta": [2.7, 2.97, 3.06]}, "guest_Voronoi_volume_A3": 14.0, "largest_move_of_the_host_A": 0.25, "guest_Bader_charge_e": 0.79, "segregation_energy_eV": -0.68}}, {"form": "in place of Cu, 1.0 Å from the plane", "such_places_per_nm2": 1.29, "r²SCAN": {"site_without_the_guest": {"neighbours": "9 Cu at a mean 2.58 Å and 3 Ta at a mean 2.84 Å", "Voronoi_volume_A3": 13.0}, "guest_to_neighbours_A": {"Cu": [2.56, 2.57, 2.58, 2.61, 2.61, 2.68, 2.69, 2.73, 2.78], "Ta": [2.72, 2.92, 3.04]}, "guest_Voronoi_volume_A3": 13.9, "largest_move_of_the_host_A": 0.19, "guest_Bader_charge_e": 0.77, "segregation_energy_eV": -0.67}}, {"form": "in place of Cu, 1.1 Å from the plane", "such_places_per_nm2": 1.29, "r²SCAN": {"site_without_the_guest": {"neighbours": "9 Cu at a mean 2.57 Å and 3 Ta at a mean 2.89 Å", "Voronoi_volume_A3": 13.1}, "guest_to_neighbours_A": {"Cu": [2.58, 2.59, 2.6, 2.61, 2.63, 2.66, 2.68, 2.71, 2.75], "Ta": [2.66, 3.06, 3.08]}, "guest_Voronoi_volume_A3": 14.0, "largest_move_of_the_host_A": 0.31, "guest_Bader_charge_e": 0.8, "segregation_energy_eV": -0.66}}, {"form": "in place of Cu, 1.1 Å from the plane", "such_places_per_nm2": 1.29, "r²SCAN": {"site_without_the_guest": {"neighbours": "9 Cu at a mean 2.56 Å and 3 Ta at a mean 2.91 Å", "Voronoi_volume_A3": 13.0}, "guest_to_neighbours_A": {"Cu": [2.57, 2.6, 2.6, 2.63, 2.64, 2.64, 2.69, 2.7, 2.73], "Ta": [2.67, 3.02, 3.11, 3.27]}, "guest_Voronoi_volume_A3": 14.0, "largest_move_of_the_host_A": 0.39, "guest_Bader_charge_e": 0.8, "segregation_energy_eV": -0.6}}, {"form": "in place of Cu, 3.4 Å from the plane (the tightest site)", "such_places_per_nm2": 1.29, "r²SCAN": {"site_without_the_guest": {"neighbours": "12 Cu at a mean 2.52 Å", "Voronoi_volume_A3": 11.2}, "guest_to_neighbours_A": {"Cu": [2.55, 2.57, 2.57, 2.57, 2.58, 2.58, 2.58, 2.58, 2.59, 2.59, 2.6, 2.62]}, "guest_Voronoi_volume_A3": 12.2, "largest_move_of_the_host_A": 0.29, "guest_Bader_charge_e": 1.15, "segregation_energy_eV": -0.1}}], "lowest_form": {"segregation_energy_eV": {"r²SCAN": -0.75, "PBEsol": -0.7, "RPBE": -0.76}, "agreement": "The methods agree on the sign. In r²SCAN, PBEsol and RPBE the interface binds the guest. They span 0.06 eV, or 8% of the largest."}, "structure": {"about": "The lowest form at the interface, relaxed in r²SCAN, in Å, from the guest outwards. The interface is normal to z.", "cell": [[7.585, 4.379, 0.0], [-2.528, 8.758, 0.0], [0.913, 1.747, 23.986]], "atoms": "Ta 0.00 0.00 0.00; Cu 1.31 2.21 0.03; Cu -1.22 -2.28 -0.06; Cu 1.22 0.63 -2.22; Cu 2.59 -0.21 -0.19; Cu -1.63 2.05 0.00; Ta -1.27 -0.34 2.32; Cu -1.42 0.59 -2.18; Cu 1.25 -2.39 -0.39; Cu -2.73 -0.20 0.01; Cu -0.10 -1.56 -2.27; Ta 1.98 0.57 2.23; Ta 1.01 -2.07 2.12; Ta -0.25 2.30 2.23; Cu -0.13 2.73 -2.10; Cu 2.46 -1.57 -2.34; Cu -2.62 -1.58 -2.14; Cu -0.23 4.16 -0.07; Cu 3.74 1.99 -0.07; Cu 2.43 2.82 -2.14; Cu 3.64 -2.36 -0.16; Ta -2.32 -2.98 2.19; Ta -3.52 1.40 2.19; Cu 3.71 0.63 -2.26; Cu -0.14 1.32 -4.24; Cu -0.11 -4.44 -0.39; Cu -2.65 2.78 -2.28; Cu -3.92 0.62 -2.17; Cu 1.15 -0.84 -4.32; Ta 0.39 0.11 4.55; Cu -1.40 -0.85 -4.27; Cu -4.02 2.20 -0.20; Cu -1.37 -3.72 -2.31; Cu 1.19 -3.80 -2.37; Ta 3.04 3.18 2.24; Ta 4.31 -1.21 2.16; Cu 2.41 4.39 -0.06; Cu 2.41 1.36 -4.28; Cu -2.53 -4.43 -0.16; Ta -0.62 -2.55 4.47; Ta -0.03 -4.75 2.13; Cu -2.67 1.33 -4.30; Ta -1.89 1.88 4.53; Cu -0.10 -3.03 -4.35; Ta -2.89 -0.77 4.53; Ta 2.66 -1.65 4.46; Ta 0.82 4.93 2.20; Ta 1.39 2.74 4.53; Cu 1.13 4.96 -2.20; Cu 1.13 3.51 -4.23; Cu -1.37 3.50 -4.33; Cu 3.69 -0.83 -4.35; Cu -3.92 -0.85 -4.23; Cu 2.44 -3.04 -4.35; Ta 3.66 0.98 4.49; Cu -2.65 -3.02 -4.31; Cu -0.15 -0.13 -6.33; Ta -0.88 4.49 4.45; Cu 1.11 2.06 -6.31; Cu 2.40 -0.12 -6.36; Cu -1.40 2.06 -6.36; Cu -2.68 -0.13 -6.32; Cu -2.66 -5.93 -2.27; Cu 1.16 -2.31 -6.39; Cu -1.39 -2.31 -6.36; Cu -1.37 -5.22 -4.33; Ta -1.26 -0.32 6.84; Ta -1.65 -5.16 4.45; Ta 2.03 0.54 6.82; Ta 1.02 -2.08 6.78; Ta -0.25 2.31 6.85; Ta 2.42 5.36 4.50; Cu 2.41 5.72 -4.27; Cu -0.11 4.26 -6.39; Cu 3.69 -2.30 -6.40; Ta -2.26 -2.95 6.79; Cu -3.92 2.09 -6.37; Cu -3.93 -2.31 -6.33; Ta -3.53 1.42 6.83; Cu -0.11 -4.49 -6.40; Cu 2.39 4.26 -6.32; Ta 4.31 -1.21 6.77; Ta 3.05 3.17 6.85; Cu -2.63 -4.49 -6.39; Ta 0.00 -4.71 6.77; Ta 0.77 4.93 6.79; Cu 1.11 0.59 -8.36; Cu -1.42 0.60 -8.39; Cu -0.13 -1.60 -8.40; Cu -0.14 2.80 -8.43; Cu 2.41 -1.58 -8.44; Cu -2.68 -1.59 -8.37; Ta 0.41 0.10 9.10; Cu 2.36 2.80 -8.35; Cu 3.66 0.60 -8.40; Cu -3.94 0.63 -8.38; Cu -2.66 2.82 -8.45; Cu 1.15 -3.76 -8.47; Cu -1.38 -3.77 -8.46; Ta -0.60 -2.52 9.05; Ta -1.89 1.90 9.15; Ta 2.67 -1.64 9.07; Ta -2.87 -0.78 9.16; Ta 1.40 2.72 9.14; Ta 3.70 0.96 9.10; Cu 1.15 5.01 -8.46; Ta -0.89 4.53 9.09; Cu -0.13 1.31 -10.44; Cu -1.40 -0.91 -10.40; Cu 1.10 -0.87 -10.44; Ta -1.65 -5.15 9.05; Cu -2.64 -5.94 -8.49; Cu 2.35 1.33 -10.36; Ta 2.39 5.36 9.09; Cu -2.68 1.36 -10.45; Cu -0.14 -3.04 -10.55; Cu -3.96 -0.83 -10.35; Cu 1.14 3.55 -10.50; Cu 3.62 -0.86 -10.54; Cu -1.40 3.53 -10.53; Cu -2.69 -3.08 -10.45; Cu 2.38 -3.05 -10.56; Cu -0.67 -0.68 11.36; Cu 2.00 -0.47 11.37; Cu 0.68 1.55 11.46; Cu 0.87 -2.66 11.29; Cu -1.95 -2.84 11.27; Cu -5.18 1.38 -10.58; Cu -1.74 1.55 11.66; Cu -1.40 -5.20 -10.61; Cu 3.17 1.73 11.51; Cu -0.41 3.70 11.48; Cu -3.11 -0.52 11.67; Cu 4.47 -0.65 11.29; Cu -4.14 1.72 11.35; Cu -2.84 3.90 11.27; Cu 2.07 3.86 11.45; Cu 0.80 5.91 11.36"}, "run_times": ["relaxations with the learned potential PET-MAD, which propose the guest's sites, 2 runs (108 to 138 atoms): 130 to 205 s each on 16 vCPUs (AMD EPYC).", "r²SCAN relaxation, 6 runs (108 to 138 atoms): 95 to 418 s each on 8 vCPUs (AMD EPYC).", "r²SCAN single point, with a search for lower electronic states, in the DFT code, 2 runs (108 atoms): 354 to 634 s each on 16 vCPUs (AMD EPYC).", "PBEsol stresses of the perfect crystal, for its lattice, in the DFT code (1 atoms): 4 s on 16 vCPUs (AMD EPYC).", "PBEsol single point, with a search for lower electronic states, in the DFT code, 2 runs (108 atoms): 319 to 618 s each on 8 vCPUs (AMD EPYC).", "RPBE stresses of the perfect crystal, for its lattice, in the DFT code (1 atoms): 5 s on 16 vCPUs (AMD EPYC).", "RPBE single point, with a search for lower electronic states, in the DFT code, 2 runs (108 atoms): 466 to 627 s each on 8 vCPUs (AMD EPYC).", "r²SCAN relaxation, 7 runs (138 atoms): 453 to 894 s each on 16 vCPUs (AMD EPYC, Intel Xeon).", "r²SCAN single point, with a search for lower electronic states, in the DFT code (138 atoms): 59 s on one H200.", "r²SCAN single point, with a search for lower electronic states, in the DFT code, 7 runs (138 atoms): 39 to 43 s each on one H100.", "PBEsol single point, with a search for lower electronic states, in the DFT code, 2 runs (138 atoms): 29 to 30 s each on one H100.", "RPBE single point, with a search for lower electronic states, in the DFT code, 2 runs (138 atoms): 28 to 30 s each on one H100."]}